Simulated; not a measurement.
{"formula": "NaBeMnSe3", "space_group": "Cmcm", "property": "electric field gradients and quadrupole couplings", "method": {"name": "r²SCAN", "program": "dft", "known_error": "In our tests on 74 crystals, none a known magnet or with a U, 83 quadrupole couplings lay typically 10% from the measured ones, but small ones can be far off, and in four salts with nearly degenerate d orbitals Fe's Mössbauer splittings were mostly 1.6 to 3 times too large."}, "notes": ["The gradients are for atoms at rest. Vzz is the tensor's principal value of largest size. A coupling is the size of eQVzz/h, for the isotope's tabulated quadrupole moment Q (Stone, IAEA, INDC(NDS)-0833, 2021). A site's number counts its element's sites in the structure's order.", "The gradients are those of the magnetic state, whose order, uneven filling of the orbitals or slight distortion can give a site a gradient or an asymmetry that the structure's symmetry forbids. Where it makes a site's atoms differ, the largest is given. An NQR line leaves out the hyperfine field of that order, which would split it.", "The remaining notes are on the crystal's structure and ground state.", "Without a U, r²SCAN can turn an insulating sulfide or selenide with moments into a metal, as r²SCAN did GaV₄S₈ in our tests, though most such metals had no gap in HSE06 either.", "r²SCAN can give a metal moments that are too large, or that the real one lacks, and can choose the wrong order."], "caution": "Some of these results are doubtful; see the notes after them.", "structure": {"cell": {"a": 3.651, "b": 13.359, "c": 10.258}, "sites": [["Na", "4c", 0, 0.251, 0.25], ["Be", "4c", 0, 0.5268, 0.25], ["Mn", "4a", 0, 0, 0], ["Se", "4c", 0, 0.9275, 0.25], ["Se", "8f", 0, 0.3789, 0.57]], "relaxed_in": "r²SCAN", "starting_structure": "a calculated one from the Open Quantum Materials Database"}, "values": {"sites": {"Na": {"Vzz_1e21_V_per_m2": 0.37, "asymmetry": 0.35, "Vzz_axis": "along c", "isotope": "23Na", "quadrupole_coupling_size_MHz": 0.93, "highest_NQR_line_MHz": 0.475}, "Be": {"Vzz_1e21_V_per_m2": 0.08, "asymmetry": 0.7, "isotope": "9Be", "quadrupole_coupling_size_MHz": 0.107, "highest_NQR_line_MHz": 0.058}, "Mn": {"Vzz_1e21_V_per_m2": 2.04, "asymmetry": 0.02, "isotope": "55Mn", "quadrupole_coupling_size_MHz": 16.3, "highest_NQR_line_MHz": 4.89}, "Se1": {"Vzz_1e21_V_per_m2": 8.09, "asymmetry": 0.92}, "Se2": {"Vzz_1e21_V_per_m2": -7.5, "asymmetry": 0.32}}}, "ground_state": {"method": "r²SCAN", "program": "dft", "energy_above_hull_meV_per_atom": 33, "magnetic_order": "antiferromagnetic"}, "notes_on_the_results": {"notes": ["At Be, Mn, Se1 and Se2, a coarser mesh of k-points may change the gradient by up to a quarter, or by 0.04 × 10²¹ V/m² where it is small.", "Where the asymmetry is near 1, Vzz's sign and axis say little."]}, "run_times": {"this_property": ["r²SCAN single point with electric field gradients, 2 runs (24 atoms, spin-polarised): 2.5 min (192 k-points) and 2.9 min (384 k-points) on 16 vCPUs (Intel Xeon)."]}}